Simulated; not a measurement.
{"material": "amorphous Si₅₆Al₂₂Zr₂₂ oxynitride with 22% N", "nominal_atomic_percent": {"Al": 8.14, "N": 13.86, "O": 49.14, "Si": 20.72, "Zr": 8.14}, "how_its_cells_were_made": "The learned potential PET-MAD-S 1.6 cooled 6 melts of about 100 atoms (starting temperature 3900 to 4300 K) at 86 to 95 K/ps, with its pressure corrected to DFT's, to 45% of their starting temperature, and then to 300 K in a few ps. VASP, in r²SCAN+rVV10 without spin, then relaxed each glass's atoms and volume at 0 K. Springs kept the hot anions from pairing. So fast a quench leaves more disorder than a real glass has, and the composition may really crystallise or unmix.", "cell": "Number 6 of 6. One cell's values scatter about the glass's.", "atoms_in_the_cell": {"Al": 9, "N": 13, "O": 48, "Si": 19, "Zr": 8}, "structure": {"method": "A learned potential's quench, last relaxed in r²SCAN+rVV10 by our DFT code.", "cubic_cell_side_angstrom": 10.699, "positions_angstrom": {"Al": [[5.92, 0.45, 3.29], [6.54, 0.74, 6.36], [1.37, 8.98, 5.74], [9.28, 4.89, 2.36], [4.19, 3.16, 8.33], [1.47, 6.21, 1.98], [0.91, 6.27, 7.18], [7.94, 7.25, 4.22], [2.06, 1.71, 9.68]], "N": [[7.57, 7.72, 1.97], [5.05, 0.19, 7.3], [7.6, 4.42, 5.98], [7.92, 5.54, 3.42], [1.49, 1.99, 0.69], [1.1, 2.87, 5.3], [8.41, 9.49, 10.68], [0.08, 1.19, 3.04], [5.66, 4.14, 7.98], [7.99, 5.71, 8.41], [3.21, 8.95, 6.14], [10.21, 5.09, 6.7], [5.34, 4.71, 3.17]], "O": [[7.74, 8.97, 8.13], [1.08, 5.49, 8.86], [10.48, 6.14, 2.35], [10.69, 10.18, 5.74], [3.47, 2.97, 4.27], [0.9, 3.73, 2.64], [9.07, 8.6, 4.48], [2.87, 0.74, 5.54], [9.09, 3.19, 9.4], [3.18, 0.43, 9.32], [10.06, 7.19, 10.13], [9.26, 1.29, 0.78], [5.6, 9.82, 2.25], [7.74, 0.79, 2.99], [3.28, 2.92, 6.93], [6.2, 2.41, 5.55], [9.36, 0.59, 8.89], [3.53, 3.31, 1.7], [10.34, 9.34, 2.46], [1.5, 7.85, 1.44], [6.45, 8.19, 4.25], [1.5, 8.45, 4.07], [8.07, 10.67, 5.79], [8.42, 3.23, 2.32], [6.15, 4.78, 10.57], [2.83, 5.78, 2.92], [0.28, 7.93, 6.85], [1.74, 4.89, 0.59], [9.63, 2.41, 6.89], [5.06, 7.14, 2.3], [9.64, 3.38, 4.45], [6.85, 1.99, 0.61], [2.02, 10.35, 2.15], [7.21, 2.08, 7.74], [5.11, 1.97, 9.33], [5.35, 0.01, 4.9], [0.3, 10.44, 0.22], [0.76, 2.1, 8.63], [8.64, 5.28, 0.72], [2.51, 6.37, 6.63], [5.61, 2.15, 2.98], [8.29, 7.0, 6.03], [2.86, 3.46, 9.48], [4.35, 6.69, 4.87], [3.72, 5.91, 9.57], [5.83, 10.11, 9.73], [6.5, 7.58, 10.08], [5.0, 7.17, 7.32]], "Si": [[8.51, 5.57, 6.8], [10.37, 3.53, 6.01], [7.1, 9.06, 9.64], [6.64, 3.35, 6.84], [1.95, 3.4, 1.41], [4.08, 10.4, 5.99], [4.43, 3.26, 3.03], [2.41, 5.04, 9.7], [9.46, 0.04, 10.42], [0.33, 2.66, 3.78], [9.88, 2.08, 8.46], [3.77, 7.33, 6.27], [8.03, 1.78, 1.67], [4.76, 0.37, 8.95], [2.71, 2.36, 5.57], [1.29, 8.97, 2.58], [4.31, 6.1, 3.41], [6.16, 8.4, 2.68], [0.87, 0.67, 1.54]], "Zr": [[6.89, 3.08, 9.65], [9.58, 5.39, 9.56], [9.44, 8.0, 1.11], [5.7, 6.16, 8.84], [9.48, 10.52, 4.13], [6.7, 5.85, 1.52], [9.05, 8.91, 6.62], [7.19, 3.74, 4.06]]}}, "density": {"method": "The volume that VASP's r²SCAN+rVV10 gave after the learned potential's quench.", "known_error": "It was 4% from the measured density (root mean square) in 45 oxide glasses and dense films.", "g_per_cm3": 3.33}, "thermal_conductivity": {"method": "Calculated by the harmonic theory of Allen and Feldman, in r²SCAN+rVV10 without spin, by our plane-wave PAW DFT code. That relaxed the cell's atoms again at its volume, to 0.003 eV/Å, and found its force constants by perturbation theory, at 500 eV and Γ. They were interpolated to 4×4×4 wavevectors, with the long-ranged forces of the Born charges. A mode's diffusivity sums its couplings to the others by the heat flux, and we gave that sum's delta function a Gaussian's standard deviation of 1.5 meV, which is four spacings of the lower half of the modes. The modes have Bose–Einstein statistics, and the structure is frozen at every temperature. Anharmonicity, the long free paths of sound waves, any electrons' heat and a film's interfaces are left out.", "known_error": "It usually reads low, and it failed its check on films. For about 55 bulk oxide glasses at room temperature, it gave a median 0.8 of the measured value, and 0.65 to 1.1 for eight in ten. About a quarter of those were measured as diffusivities, which we multiplied by our own heat capacities. For 19 oxide and nitride films the median was 0.8 too, but that range was 0.5 to 1.6, and it predicted the changes between one laboratory's films no better than assuming none. In–Zn and In–Ga–Zn oxides read 0.45 to 0.75, and no oxide of Hf or Zr could be checked. Other temperatures are nearly unchecked, and the cold values can be much lower still, as Si₃N₄'s was at 100 K.", "cautions": ["Some of these results are doubtful; see the notes after them."], "at_300_k_w_per_m_k": 0.96, "along_x_y_and_z_at_300_k_w_per_m_k": [0.922, 0.98, 0.978], "by_temperature_w_per_m_k": {"100 K": 0.435, "150 K": 0.633, "200 K": 0.776, "250 K": 0.882, "300 K": 0.96, "400 K": 1.06, "500 K": 1.13, "600 K": 1.17}, "notes_on_the_results": {"cautions": ["In this cell, some interpolated modes away from Γ are imaginary, and are left out."]}}, "dielectric_response": {"method": "Perturbation theory in r²SCAN+rVV10 by our DFT code, on a shifted 2×2×2 mesh, with the ions' part from the harmonic modes at Γ. One soft mode can dominate that part in a cell.", "known_error": "These weren't themselves checked against measurements. In 356 oxide cells both constants were a median 2% above those of a method in VASP, whose static constant erred by about 25% against measured oxides. That one was 1.6 to 1.8 times too high for five of nine films with much La or Zr, and only 0.4 to 0.6 of the four highest measured constants, those of Nb₂O₅, SrTa₂O₆, LaLuO₃ and a bismuth borate.", "electronic_dielectric_constant": 3.25, "static_dielectric_constant": 10.6, "mean_born_charges_e": {"Al": 2.84, "N": -2.32, "O": -1.96, "Si": 3.31, "Zr": 4.47}}, "run_times": ["r²SCAN+rVV10 relaxation, perturbation theory with a field and Allen–Feldman sums in our DFT code (97 atoms): 426 s on 16 vCPUs (AMD EPYC)."]}